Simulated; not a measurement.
{"formula": "KI", "space_group": "Fm-3m", "property": "the elastic constants, and the bulk, shear and Young's moduli, in HSE06+D3", "method": {"name": "small strains in HSE06, starting from the crystal as relaxed in HSE06+D3", "program": "dft", "run_in": "HSE06+D3", "as_run": ["The DFT code strained the relaxed crystal in HSE06+D3. Its stresses are corrected for a coarse k-mesh by runs of r²SCAN+rVV10."], "in_general": "The crystal is relaxed in HSE06, with D3 dispersion if its ground state is in HSE06+D3 or has layers, chains or molecules, and strained slightly along each independent direction, in its magnetic order. Each cell's atoms are relaxed on a coarse k-mesh, and r²SCAN's change of stress on a fine one corrects for that, except in magnetic, correlated or nearly gapless insulators. The moduli are Hill's means at 0 K. The DFT code relaxes the crystal and each strained cell's atoms, and gives the stresses. Our own scripts combine them and fit the constants."}, "notes": ["The DFT code strained the relaxed crystal in HSE06+D3. Its stresses are corrected for a coarse k-mesh by runs of r²SCAN+rVV10."], "caution": "Some of these results are doubtful; see the notes after them.", "structure": {"cell": {"a": 6.908}, "sites": [["K", "4a", 0, 0, 0], ["I", "4b", 0.5, 0.5, 0.5]], "relaxed_in": "HSE06+D3", "starting_structure": "a measured one from the Crystallography Open Database"}, "values": {"bulk_modulus_in_HSE06+D3_in_GPa": 15, "shear_modulus_in_HSE06+D3_in_GPa": 7, "Young's_modulus_in_HSE06+D3_in_GPa": 19}, "notes_on_the_results": {"notes": ["Elastic constants in GPa (atoms relaxed under strains of about 1%): C₁₁ = 40.1, C₁₂ = 2.6, C₄₄ = 3.4.", "A polycrystal, by Hill's mean: bulk modulus 15.1 GPa, shear modulus 7.3 GPa, Young's modulus 18.9 GPa, Poisson's ratio 0.29. The crystal is so anisotropic that the mean is only a rough guide, since Reuss's and Voigt's bounds put the shear modulus between 5.1 and 9.6 GPa.", "Held at the hybrid's lattice and not its own, and with its atoms relaxed, r²SCAN+rVV10 gives a bulk modulus of 17.2 GPa and a shear modulus of 7.8 GPa."]}, "run_times": {"this_calculation": ["r²SCAN+rVV10 relaxation in a fixed cell for the elastic constants, 3 runs (2 atoms, 6×6×6 k-mesh, 1 step): 3 to 9 s each on 4 vCPUs (Intel Xeon), summing to 21 s.", "HSE06+D3 relaxation in a fixed cell for the elastic constants, 2 runs (2 atoms, 4×4×4 k-mesh, 1 step): 6 to 12 s each on 16 vCPUs (Intel Xeon).", "r²SCAN+rVV10 single point for the elastic constants, 4 runs (2 atoms): from 4 s (4×4×4 k-mesh) to 13 s (6×6×6 k-mesh) on 4 vCPUs (Intel Xeon), summing to 39 s.", "Together these used 8.8 vCPU-minutes."]}}